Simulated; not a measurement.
{"formula": "Rb2OsBr4Cl2", "space_group": "C2/m", "property": "relaxed structure and formation energy", "method": {"name": "r²SCAN+rVV10", "program": "dft"}, "notes": ["A learned potential took the relaxation's first steps, and DFT finished it. No distortion of lower symmetry was looked for, except any that an order of spins or orbitals brings, so the crystal may be unstable against one.", "The values with spin–orbit coupling rest on a further run, with no atom moved and the spins started along c. All the others leave it out.", "The hull is built from a list of measured and predicted phases of these elements, in the same method. Most of those were relaxed by a learned potential and then loosely by DFT, which in a few left the potential's cell as it was.", "In our tests the cohesive energies of 22 transition metals missed by 0.4 eV per atom on average, and a compound carries its elements' errors in proportion.", "The formation energy is relative to bcc Rb, hcp Os, solid Br₂ and Cl₂ molecules.", "Our list of phases has no other structure of this formula, so none was compared.", "Its gap is called direct or indirect in the zone of the magnetic cell, which is twice as large as the crystal's primitive cell and folds its bands.", "Without a U, the gap in r²SCAN+rVV10 of a compound with moments on an open d shell can be several times too narrow.", "The magnetic orders were compared without spin–orbit coupling, which is strong on Os, and can change which is lowest.", "r²SCAN+rVV10 can choose the wrong magnetic order, or give one to a crystal that really has none."], "caution": "Some of these results are doubtful; see the notes after them.", "values": {"formation_energy_eV_per_atom": -1.199, "energy_above_hull_meV_per_atom": 31, "cohesive_energy_eV_per_atom": 3.29, "band_gap_eV": 0.46, "gap_is_direct": false, "least_direct_gap_eV": 0.49, "density_g_per_cm3": 4.67, "volume_Å3_per_atom": 29.73, "magnetic_order": "antiferromagnetic", "kind_of_order_is_decided_in_this_method": true, "net_moment_μB_per_formula_unit": 0.0, "formation_energy_with_spin_orbit_eV_per_atom": -1.204, "band_gap_with_spin_orbit_eV": 0.44, "dimensions_of_bonding": 3, "is_polar": false, "nearest_neighbours_Å": {"Os–Cl": 2.3, "Os–Br": 2.52, "Rb–Cl": 3.39}, "neighbours": {"Rb": "3 Cl (1 at 3.39 and 2 at 3.64 Å) and 8 Br at 3.54 to 3.68 Å", "Os": "2 Cl at 2.30 Å and 4 Br at 2.52 Å [OsCl₂Br₄ octahedron]", "Br": "1 Os at 2.52 Å and 4 Rb at 3.54 to 3.68 Å", "Cl": "1 Os at 2.30 Å and 3 Rb (1 at 3.39 and 2 at 3.64 Å)"}, "lowest_mixture_of_other_formulas": [{"formula": "Rb2OsBr6", "space_group": "Fm-3m", "share_of_atoms": 0.667, "formation_energy_eV_per_atom": -1.087, "structure_is_by_analogy": true}, {"formula": "Rb2OsCl6", "space_group": "I4/mmm", "share_of_atoms": 0.333, "formation_energy_eV_per_atom": -1.515, "structure_is_by_analogy": true}], "energy_above_that_mixture_meV_per_atom": 31}, "structure": {"cell": {"a": 12.26, "b": 7.265, "c": 6.121, "beta": 101.01}, "sites": [["Rb", "4i", 0.3522, 0, 0.2248], ["Os", "2a", 0, 0, 0], ["Br", "8j", 0.1049, 0.245, 0.2455], ["Cl", "4i", 0.1356, 0, 0.7874]], "relaxed_in": "r²SCAN+rVV10", "before_relaxation": {"source": "a calculated one from the Alexandria database", "space_group": "C2/m", "cell": {"a": 12.762, "b": 7.335, "c": 6.592, "beta": 99.73}, "sites": [["Rb", "4i", 0.3467, 0, 0.2109], ["Os", "2a", 0, 0, 0], ["Br", "8j", 0.0963, 0.2424, 0.2307], ["Cl", "4i", 0.1377, 0, 0.8062]]}}, "notes_on_the_results": {"notes": ["By the formula's charges, its Os has four 5d electrons, and in an octahedron spin–orbit coupling usually leaves such an ion with no moment (J = 0). So the real crystal may well have no moments on Os, and no order of them. In our tests K₂OsBr₆ and Ba₂YIrO₆ kept their moments even with the coupling, though both are really non-magnetic (Warzanowski et al., doi:10.1103/PhysRevB.108.125120, 2023; and Hammerath et al., arXiv:1707.06027, 2017)."], "on_the_method": {"known_error": "On compounds with a large volume per atom in our tests, it missed measured formation enthalpies by 0.06 eV per atom and volumes by 1.7% on average. Its competing phases and elements may have used any of our builds. Put on one zero, their energies agreed within 0.13 meV per atom in nine of ten, but about one magnetic run in fifty ended in another state."}}, "run_times": {"relaxation_and_ground_state": ["The learned potential PET-MAD, first guess at the structure, which DFT may not use (9 atoms): 9 s on 4 vCPUs (AMD EPYC).", "r²SCAN+rVV10 single point, 3 runs (9 atoms): from 14 s (64 k-points, light settings) to 26 s (48 k-points, spin-polarised) on 4 vCPUs (Intel Xeon), summing to 61 s.", "r²SCAN+rVV10 single point, 14 runs (spin-polarised): from 10 s (18 atoms, 48 k-points, light settings) to 36 s (18 atoms, 72 k-points, light settings) on 16 vCPUs (Intel Xeon), summing to 3.6 min.", "r²SCAN+rVV10 relaxation (9 atoms, 72 k-points, spin-polarised, 7 steps): 18 s on 16 vCPUs (Intel Xeon).", "r²SCAN+rVV10 single point with band energies, 4 runs (18 atoms, spin-polarised): from 16 s (24 k-points, bands at 12 k-points) to 47 s (72 k-points, bands at 91 k-points) on 16 vCPUs, summing to 2.2 min.", "r²SCAN+rVV10+SOC single point with band energies (18 atoms, 24 k-points, bands at 12 k-points): 30 s on 16 vCPUs (AMD EPYC).", "Together these used 1.9 vCPU-hours."]}}